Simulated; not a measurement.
{"formula": "CaV2O6", "space_group": "C2/m", "property": "the electronic and static permittivities, Born charges and optical vibrations at Γ", "method": {"name": "the dielectric response, starting from the crystal as relaxed in revPBE+D3", "program": "our DFT code", "run_in": "revPBE+D3", "as_run": ["Our DFT code calculated the response to a field and the vibrations at Γ by perturbation theory in revPBE+D3, for the relaxed crystal. The k-mesh may be coarse for the vibrations. It wasn't refined further, since a small error in their forces would change the static permittivity by under 4%."], "by_quantity": ["birefringence: revPBE+D3, of the electrons alone, at long wavelengths; in size", "refractive index: revPBE+D3, of the electrons alone, at long wavelengths"], "in_general": "Perturbation theory gives the electronic permittivity and, except in most magnets, the Born charges. Where it can't take the ground state's functional, another stands in. Harmonic vibrations give the ions' part. Against measurements, r²SCAN's electronic permittivity was typically 5% off (HSE06's 2%), at worst 31% high or 66% low, and the top frequency 3%. Across 120 crystals, r²SCAN's static permittivity was typically 4% off below 20, and 21% above. Our DFT code gives the electrons' response and force constants. A repeat uses VASP. Our own scripts take slopes where runs give only forces or Berry phases, impose symmetry and sum rules, find the modes, and apply Gonze and Lee's formulas."}, "notes": ["Our DFT code calculated the response to a field and the vibrations at Γ by perturbation theory in revPBE+D3, for the relaxed crystal. The k-mesh may be coarse for the vibrations. It wasn't refined further, since a small error in their forces would change the static permittivity by under 4%."], "structure": {"cell": {"a": 9.402, "b": 3.58, "c": 7.148, "beta": 111.48}, "sites": [["Ca", "2a", 0, 0, 0], ["V", "4i", 0.1884, 0, 0.641], ["O", "4i", 0.0303, 0, 0.6948], ["O", "4i", 0.3043, 0, 0.4355], ["O", "4i", 0.3308, 0, 0.868]], "relaxed_in": "revPBE+D3", "starting_structure": "a calculated one from the Materials Project"}, "values": {"electronic_permittivity": 4.99, "static_permittivity": 19.5, "refractive_index": 2.234, "birefringence": 0.413, "lowest_optical_vibration_at_Γ_in_cm⁻¹": 134, "highest_vibration_at_Γ_without_the_longitudinal_shift_in_cm⁻¹": 912, "highest_vibration_at_Γ_with_the_longitudinal_shift_in_cm⁻¹": 959}, "notes_on_the_results": {"notes": ["Electronic permittivity ε∞, with the ions held: 5.94 along b, and from 4.10 to 4.93 in the plane of a and c, with a mean of 4.99. Well below the gap and above the vibrations, the mean gives a refractive index of 2.234, and the birefringence is 0.413.", "Born charges in e, as means over directions: Ca +2.96 (principal values +2.40, +3.00 and +3.48), V +5.07 (principal values +3.26, +5.16 and +6.80), O1 −1.84 (principal values −3.45, −1.18 and −0.89), O2 −2.72 (principal values −5.68, −1.76 and −0.73), O3 −1.99 (principal values −3.66, −1.43 and −0.87).", "Static permittivity, with the ions free and the cell held: 29.2 along b, and from 9.53 to 19.9 in the plane of a and c, with a mean of 19.5. Of the 14.5 that the ions add to the mean, 3.31 comes from the vibration at 134 cm⁻¹ (kinetic energy 68% O and 28% Ca), 3.16 from that at 251 cm⁻¹ (70% O and 30% V) and 2.32 from that at 442 cm⁻¹ (95% O). The polar vibrations' mean frequency, weighted by what each adds and taken over inverse squares, is 213 cm⁻¹.", "Optical vibrations at Γ, without the longitudinal shift, run from 134 to 912 cm⁻¹, and number 24. The lowest one's kinetic energy is 68% O and 28% Ca, and the highest one's 83% O and 17% V. With the field that a long polar wave brings, the highest frequency in any direction is 959 cm⁻¹, and that vibration's kinetic energy is 74% O and 26% V."]}, "run_times": {"this_calculation": ["Our DFT code, revPBE+D3 DFPT Γ-point phonons, permittivity and Born charges with their ground state (9 atoms, 120 k-points, further k-points of its own for the field's response): 12 s on 16 vCPUs (Intel Xeon)."]}}